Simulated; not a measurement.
{"formula": "LiF", "space_group": "Fm-3m", "property": "a structure, formation energy and energy above competing phases from up to four learned potentials", "method": {"name": "a look by learned potentials, starting from the crystal as relaxed in r²SCAN", "program": "UPET 0.3.1; MACE 0.3.16; ASE 3.30", "run_in": "the learned potential PET-MAD", "as_run": ["Learned potentials relaxed the crystal again, with its symmetry kept, so the structure and all values here come from their relaxations and not from DFT's. They give no moments and no gap. This is PET-MAD's structure."], "in_general": "Up to four learned potentials, and not DFT, relax the crystal, its elements and its likeliest competing phases: PET-MAD 1.6 and PET-OMATPES, which learned r²SCAN, and PET-OMat and MACE-MPA-0, which learned PBE. The first that suits it gives the values. None has dispersion or tells magnetic orders apart. For nine in ten dense, nonmagnetic crystals, volume was within 1% of r²SCAN's, and energy above competing phases within 25 meV per atom. ASE relaxes each structure, and our own scripts compare their energies. A gas is taken as a solid, with a fixed correction to r²SCAN's gas in the potentials that learned that functional."}, "notes": ["potential | learned from | space group | volume (Å³ per atom) | formation energy (eV per atom) | height above the lowest mixture (meV per atom) | height above the formula's lowest other listed structure (meV per atom)", "Fixed settings of the potentials' relaxations of a crystal and its competing phases, unless a run says otherwise: BFGS moves the atoms and the cell together, in steps of up to 0.15 Å, until the forces are under 0.003 eV/Å or ten energies in a row lie within 0.04 meV per atom. It stops after 300 steps, or fewer in a cell of over 20 atoms, and has then settled only if its energy moved by under 2 meV per atom in the last fifth of those steps."], "values": {"volume_in_a_learned_potential_at_its_own_relaxed_structure_in_Å³_per_atom": 8.03, "formation_energy_in_a_learned_potential_at_its_own_relaxed_structures_in_eV_per_atom": -3.181, "energy_above_competing_phases_in_a_learned_potential_at_its_own_relaxed_structures_in_meV_per_atom": -732}, "structure": {"cell": {"a": 3.99}, "sites": [["Li", "4a", 0, 0, 0], ["F", "4b", 0.5, 0.5, 0.5]], "relaxed_in": "r²SCAN", "starting_structure": "a measured one from the Crystallography Open Database"}, "notes_on_the_results": {"notes": ["Learned potentials relaxed the crystal again, with its symmetry kept, so the structure and all values here come from their relaxations and not from DFT's. They give no moments and no gap. This is PET-MAD's structure.", "Relaxed LiF: space group Fm-3m, 2 atoms in the primitive cell, 8.03 Å³ per atom, 2.68 g/cm³", "{\"group\": \"Fm-3m\", \"cell\": {\"a\": 4.005}, \"sites\": [[\"Li\", \"4a\", 0, 0, 0], [\"F\", \"4b\", 0.5, 0.5, 0.5]]}", "Neighbours: Li has 6 F at 2.00 Å [LiF₆ octahedron]. F has 6 Li at 2.00 Å. The shortest Li–Li distance is 2.83 Å.", "PET-MAD | r²SCAN | Fm-3m | 8.03 | −3.181 | −732 | −26", "PET-OMATPES | r²SCAN | Fm-3m | 7.82 | −3.218 | −770 | −37", "PET-OMat | PBE | Fm-3m | 8.37 | −2.958 | −696 | 2", "MACE-MPA-0 | PBE | Fm-3m | 8.61 | −2.937 | −695 | −10", "Each potential's energies are on its own scale. It relaxed the elements too, and the listed phases that were likeliest to compete: 5 compounds of other formulas and one other structure of this formula. In PET-MAD the energy above these competing phases is −732 meV per atom, which is the height above the mixture.", "In PET-MAD, PET-OMATPES and PET-OMat, the lowest mixture is 78% Li₄F₃ (from Alexandria, space group R-3m) and 22% LiF₃ (from Alexandria, space group R-3m), by atoms. In MACE-MPA-0, it is 78% Li₄F₃ (from Alexandria, space group R-3m) and 22% LiF₃ (structure by analogy, space group P2_12_12_1), by atoms. In each potential, the formula's lowest other listed structure is LiF (from the Materials Project, space group P6_3mc).", "Relaxing the crystal took 2 steps in PET-MAD, 2 steps in PET-OMATPES (from PET-MAD's result), 4 steps in PET-OMat and 3 steps in MACE-MPA-0."]}, "run_times": {"this_calculation": ["The learned potentials MACE-MPA-0, PET-MAD, PET-OMat and PET-OMATPES, relaxation in each, 11 runs: from 18 s (2 atoms) to 2.7 min (32 atoms) on 4 vCPUs (AMD EPYC), summing to 8.2 min."]}}